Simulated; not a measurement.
{"formula": "HgCd3Se4", "space_group": "P-43m", "property": "point defect", "of": {"defect": "La on Hg's site"}, "method": {"name": "HSE06 supercell at one k-point, with the atoms held where r²SCAN+rVV10 left them after a search in PBEsol, and corrected for its size", "program": "VASP 6.6.1, with our DFT code for the band gap and the permittivities, and pydefect 0.10.1 for the correction"}, "notes": ["Charges from +1 to −1 were calculated, in a supercell of 48 atoms whose images lie 10.6 Å apart. There, at one mean-value k-point, away from Γ, VASP relaxed nine defect structures with PBEsol, and then, with r²SCAN+rVV10, the best at each charge that the defect held. A relaxation stops, often at its first step in the second functional, once it is predicted to gain under 4 meV more in the first or 8 meV in the second, and that gain is counted. One that runs out of steps may have up to 50 meV left. The size correction (after Kumagai and Oba) uses a static permittivity of 13.1.", "Only the nearest neighbours are listed, so longer bonds may be left out.", "A shallow level's depth isn't the hybrid's own, since the model takes its mass and permittivity from the study in r²SCAN.", "The remaining notes are on the crystal's structure and ground state.", "Without spin–orbit coupling, a narrow gap in r²SCAN+rVV10 of a compound of Sb, Te, Hg or Tl can be too wide as well as too narrow.", "With spin–orbit coupling a gap in r²SCAN+rVV10 is usually too narrow, so it needn't be nearer the real one than the gap without."], "caution": "Some of these results are doubtful; see the notes after them.", "values": {"host_band_gap_eV": 1.07, "stable_charges": [1, 0], "further_charges_may_be_stable": true, "transition_levels": [{"charges": "+1/0", "above_valence_band_eV": 1.07, "below_conduction_band_eV": 0.0, "kind": "shallow donor"}]}, "structure": {"cell": {"a": 6.112}, "sites": [["Hg", "1a", 0, 0, 0], ["Cd", "3c", 0, 0.5, 0.5], ["Se", "4e", 0.2516, 0.2516, 0.2516]], "relaxed_in": "r²SCAN+rVV10", "starting_structure": "a calculated one from the Alexandria database"}, "ground_state": {"method": "r²SCAN+rVV10", "program": "our DFT code", "energy_above_hull_meV_per_atom": 9, "magnetic_order": "none"}, "notes_on_the_results": {"notes": ["VASP then ran HSE06 on two of the defect's structures and on the perfect cell, with the atoms held. Those are the states that were stable in r²SCAN or might become so, with any other spin that lay lowest in PBEsol but that neither of the two could hold, and the hybrid hasn't tested any other charge. The valence-band top is the perfect cell's highest level, moved by r²SCAN's step from its k-point to the true top, and the gap of 1.1 eV is HSE06's by our DFT code. These values leave out spin–orbit coupling, which narrows the ground state's gap by 0.11 eV.", "As the Fermi level rises through the gap, the defect's charge goes from +1 to 0. (+1/0) is shallow: no deeper state of its electron was found, and a hydrogen-like model with a calculated band mass of 0.083 free-electron masses binds it by under 0.01 eV. No negative state was found to be stable in the gap.", "Counting from the valence-band top, the study from r²SCAN+rVV10's energies, in the same gap, has (+1/0) shallow, under 0.01 eV from the conduction-band bottom by a hydrogen-like model.", "At a charge of +1, it has 4 Se at 2.85 Å, where Hg had 4 Se at 2.66 Å.", "In HSE06 some of the charge is in a band at a charge of 0, so that state is left out.", "Where La has a partly filled d or f shell, its levels are less sure, since its structures and spins come from semilocal functionals, and a hybrid too can misplace such a shell. At a charge of −1 the extra electrons spread widely from each of the search's usual starting structures that settled in PBEsol, whose conduction band lies too low. So three distorted starting structures were relaxed again at a k-point where that band lies 0.08 eV higher. None gave a settled structure with those electrons localised in the gap. A DX centre isn't ruled out.", "These further numbers aren't settled. A state at a charge of 0 isn't counted, since some of the charge is in a band. If it is counted, then by HSE06's own states, at +1 and 0, (+1/0) lies 1.43 eV inside the conduction band. The energy of so spread an electron depends on the cell. At its one k-point, the perfect crystal's lowest empty level lies 1.68 eV above the conduction-band bottom, and the electron gains up to 0.10 eV by exchange with itself."], "on_the_method": {"known_error": "Twenty donors' levels were 0.13 eV from measured ones on average, but the eight deeper than 0.1 eV were 0.3 off and the worst 1.2."}}, "run_times": {"this_property": ["Our DFT code, r²SCAN single point, 2 runs (8 atoms): 7 s (54 k-points) and 10 s (256 k-points) on 4 vCPUs (AMD EPYC).", "Our DFT code, r²SCAN single point with band energies, 2 runs (8 atoms, 5×5×5 k-mesh): 6 s (bands at 2 k-points) and 14 s (bands at 36 k-points) on 4 vCPUs (AMD EPYC).", "Our DFT code, HSE06 single point (8 atoms, 5×5×5 k-mesh): 26 s on 16 vCPUs (AMD EPYC).", "Our DFT code, r²SCAN single point with band energies (8 atoms, 5×5×5 k-mesh, bands at 4 k-points): 6 s on 4 vCPUs (Intel Xeon 6975P-C).", "Our DFT code, r²SCAN DFPT Γ-point phonons, permittivity and Born charges with their ground state (8 atoms, 256 k-points, further k-points of its own for the field's response): 2.3 min on 4 vCPUs (AMD EPYC 9R45).", "pydefect, finite-size charge corrections, 10 runs: 2 to 5 s each on 4 vCPUs, summing to 24 s.", "Its runs, timed or not, include those on the perfect crystal, and the semilocal search for the defect's structures."]}}